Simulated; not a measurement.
{"material": "amorphous Sn₅₀Ga₂₉In₂₁ oxide", "family": "amorphous oxide semiconductors", "design": {"base": "Sn", "second": "In", "second_percent": 21, "third": "Ga", "third_percent": 29, "fourth": null, "fourth_percent": 0}, "nominal_atomic_percent": {"Ga": 10.55, "In": 7.64, "O": 63.64, "Sn": 18.18}, "method": "One cell of this glass, which learned potentials quenched from the melt and DFT then relaxed. One cell's values scatter about the glass's. Springs kept the hot anions from pairing. So fast a quench leaves more disorder than a real glass has, and the composition may really crystallise or unmix. VASP then calculated the cells in r²SCAN+rVV10 at one k-point, without spin. A cell counts as relaxed if no force is over 0.15 eV/Å. A learned potential proposes how the ions follow a strain or a field, and directions in which it slides are pinned. That can leave one cell's modulus a fifth too high. The moduli are Voigt's averages, an upper bound. Neighbours are counted within 1.32 times the cation's usual distance to its three nearest anions, and their means are over the cations. The mean bond length averages each kind of bond's median. The formation energy is from the elements' crystals and molecules, whose runs had their own cutoff and k-meshes, with no correction. The electrons' responses are plain r²SCAN's. ε∞ is from our DFT code, by perturbation theory on a 3×3×3 mesh, with the cells as VASP had relaxed them. The ions' part of κ is VASP's, with Born charges from a finite field at one k-point. The spectrum is VASP's, of independent electrons on a 3×3×3 mesh, with the empty bands raised by HSE06's shift. Tauc's line is fitted where α is 30,000 to 200,000 per cm, and no gap is given where it ends well below the cells' lowest transitions. The index is at 633 nm, from our DFT code's ε∞, with that spectrum's dispersion.", "check_against_measurements": {"summary": "Against measurements on dense films and bulk glasses of oxides and oxynitrides, this method's mean error, and its root-mean-square error in a change, were: density 1% low and 5% (45 cases); Young's modulus 18% low and 21% (29 cases); index 1% high and 3% (34 cases); dielectric constant κ 3% low and 37% (76 cases); Tauc gap 13% low and 23% (31 cases, and 1 with no value). Over amorphous materials of all sorts, they were 1% high and 2% for 50 bond lengths, and 1% high and 13% for 53 coordination numbers. No formation energy or thermal conductivity was compared. Those cases had ε∞ from VASP's finite field at one k-point, so the index and κ with our DFT code's ε∞ haven't been compared with measurements.", "properties": {"density": {"bar": "met", "least_change_taken_as_resolved": "12%"}, "Young's modulus": {"bar": "missed, with an error in a change of 21% (23% among films), against a bar of 11% and 64% for predicting no change", "least_change_taken_as_resolved": "26%"}, "refractive index": {"bar": "missed, with an error in a change of 4.1% among films, against a bar of 3.5% and 19% for predicting no change", "least_change_taken_as_resolved": "7%"}, "dielectric constant κ": {"bar": "missed, with an error in a change of 37% (45% among films), against a bar of 15% and 90% for predicting no change", "least_change_taken_as_resolved": "57%"}, "mean bond length": {"bar": "missed, with an error in a change of 2.7% among films, against a bar of 2% and 22% for predicting no change", "least_change_taken_as_resolved": "4%"}, "mean coordination number": {"bar": "missed, with an error in a change of 13% (15% among films), against a bar of 10% and 69% for predicting no change", "least_change_taken_as_resolved": "17%"}}}, "atoms_in_the_cell": {"Ga": 10, "In": 8, "O": 63, "Sn": 18}, "density_g_per_cm3": 6.432, "youngs_modulus_gpa": 127.419, "mean_coordination": 5.5, "mean_bond_length_angstrom": 2.052, "formation_energy_ev_per_atom": -1.835, "static_dielectric_constant": 13.642, "refractive_index": 2.1, "bulk_modulus_gpa": 122.066, "shear_modulus_gpa": 48.045, "electronic_dielectric_constant": 4.208, "hse06_gap_between_levels_at_gamma_ev": 2.414, "failures": [], "structure_from_the_learned_potential": {"cubic_cell_side_angstrom": 10.729, "positions_angstrom": {"Ga": [[9.55, 5.121, 9.001], [8.506, 2.531, 7.316], [7.482, 6.546, 0.628], [7.777, 0.971, 2.48], [4.603, 6.051, 5.42], [1.015, 6.797, 0.196], [3.091, 8.286, 1.952], [9.755, 6.691, 2.456], [1.554, 4.142, 9.058], [1.631, 5.62, 3.574]], "In": [[5.014, 8.031, 9.404], [2.177, 9.917, 9.763], [10.656, 9.917, 7.065], [1.901, 4.073, 6.09], [7.165, 3.246, 0.293], [4.099, 2.414, 9.687], [6.54, 5.127, 8.294], [9.61, 9.329, 0.138]], "O": [[5.291, 4.801, 6.644], [1.238, 7.97, 9.5], [5.51, 4.088, 9.791], [8.427, 4.319, 7.763], [9.524, 9.586, 8.759], [2.662, 2.985, 7.881], [0.285, 0.116, 10.624], [8.504, 1.57, 9.022], [0.465, 5.451, 5.086], [6.048, 0.177, 2.537], [7.057, 10.051, 7.411], [6.395, 9.604, 9.779], [3.443, 8.944, 8.401], [6.467, 7.203, 8.013], [5.757, 3.79, 4.133], [0.674, 10.183, 5.061], [0.94, 8.02, 6.498], [1.549, 5.411, 7.655], [1.187, 2.148, 5.751], [3.558, 1.363, 2.943], [0.265, 5.388, 2.204], [3.719, 9.112, 3.519], [9.759, 3.194, 3.758], [1.854, 7.465, 3.459], [7.341, 2.735, 2.361], [6.016, 1.554, 10.507], [6.094, 0.927, 5.218], [4.45, 0.985, 8.147], [1.923, 9.576, 1.317], [3.434, 7.35, 6.109], [10.657, 3.25, 8.665], [1.93, 3.779, 3.003], [8.109, 5.673, 2.343], [0.498, 1.313, 2.737], [0.325, 5.317, 10.092], [3.188, 0.802, 10.657], [7.293, 8.049, 1.939], [1.459, 0.238, 8.006], [9.385, 7.679, 3.933], [7.793, 2.985, 5.539], [2.697, 6.626, 1.056], [3.795, 6.325, 9.086], [6.553, 9.13, 4.605], [9.463, 6.68, 7.804], [8.061, 5.821, 5.068], [3.398, 10.402, 5.647], [10.467, 7.739, 1.158], [8.151, 10.606, 1.021], [4.482, 8.859, 0.769], [3.834, 2.471, 5.456], [8.91, 8.699, 6.251], [1.127, 2.458, 0.545], [4.696, 4.125, 1.668], [2.843, 3.989, 10.332], [8.304, 7.777, 10.218], [9.31, 2.884, 0.72], [5.46, 6.586, 3.943], [8.761, 0.367, 3.908], [8.016, 5.092, 10.216], [3.216, 5.004, 4.645], [6.59, 2.384, 7.676], [5.719, 6.595, 0.181], [9.327, 0.944, 6.376]], "Sn": [[7.231, 7.383, 3.884], [7.744, 10.402, 5.561], [2.376, 7.238, 7.916], [2.82, 1.204, 6.866], [4.742, 10.711, 4.089], [10.51, 1.279, 4.605], [9.864, 6.803, 5.803], [2.052, 0.837, 1.557], [7.858, 4.074, 3.858], [6.307, 9.602, 1.059], [6.443, 0.663, 8.761], [5.757, 2.884, 5.935], [2.266, 8.756, 4.997], [8.12, 8.291, 8.219], [0.126, 3.336, 2.051], [3.911, 3.399, 3.332], [10.254, 1.838, 10.018], [4.155, 5.354, 0.183]]}}, "structure_relaxed_by_dft": {"cubic_cell_side_angstrom": 10.712, "positions_angstrom": {"Ga": [[9.536, 5.12, 8.979], [8.504, 2.531, 7.298], [7.482, 6.527, 0.627], [7.778, 0.981, 2.468], [4.596, 6.041, 5.407], [1.018, 6.77, 0.209], [3.086, 8.267, 1.949], [9.746, 6.691, 2.468], [1.546, 4.119, 9.052], [1.624, 5.607, 3.567]], "In": [[5.004, 8.023, 9.385], [2.189, 9.898, 9.745], [10.642, 9.909, 7.062], [1.878, 4.073, 6.085], [7.153, 3.23, 0.298], [4.092, 2.411, 9.679], [6.53, 5.121, 8.292], [9.612, 9.308, 0.143]], "O": [[5.285, 4.798, 6.638], [1.239, 7.949, 9.491], [5.507, 4.072, 9.787], [8.42, 4.328, 7.722], [9.504, 9.595, 8.753], [2.67, 2.984, 7.871], [0.3, 0.11, 10.607], [8.473, 1.571, 9.007], [0.438, 5.439, 5.077], [6.04, 0.183, 2.534], [7.042, 10.045, 7.394], [6.406, 9.586, 9.75], [3.436, 8.931, 8.369], [6.455, 7.195, 7.996], [5.747, 3.813, 4.129], [0.687, 10.169, 5.046], [0.928, 8.006, 6.493], [1.526, 5.404, 7.65], [1.193, 2.146, 5.731], [3.551, 1.346, 2.944], [0.263, 5.377, 2.183], [3.713, 9.094, 3.512], [9.745, 3.182, 3.745], [1.83, 7.456, 3.458], [7.322, 2.748, 2.363], [6.003, 1.529, 10.511], [6.092, 0.937, 5.208], [4.448, 0.971, 8.137], [1.914, 9.555, 1.314], [3.423, 7.339, 6.096], [10.633, 3.22, 8.626], [1.925, 3.756, 2.991], [8.098, 5.663, 2.341], [0.497, 1.304, 2.725], [0.319, 5.286, 10.089], [3.192, 0.802, 10.644], [7.269, 8.045, 1.936], [1.459, 0.25, 7.999], [9.366, 7.687, 3.94], [7.79, 2.965, 5.519], [2.704, 6.596, 1.074], [3.785, 6.309, 9.073], [6.521, 9.126, 4.606], [9.441, 6.686, 7.801], [8.033, 5.822, 5.061], [3.398, 10.378, 5.646], [10.46, 7.732, 1.167], [8.155, 10.594, 1.012], [4.478, 8.851, 0.753], [3.835, 2.457, 5.434], [8.885, 8.695, 6.241], [1.126, 2.456, 0.526], [4.676, 4.098, 1.667], [2.84, 3.986, 10.327], [8.304, 7.76, 10.202], [9.286, 2.84, 0.722], [5.429, 6.6, 3.913], [8.754, 0.361, 3.901], [8.015, 5.067, 10.206], [3.197, 4.996, 4.639], [6.573, 2.399, 7.669], [5.718, 6.58, 0.17], [9.326, 0.942, 6.37]], "Sn": [[7.207, 7.386, 3.873], [7.733, 10.393, 5.551], [2.37, 7.222, 7.903], [2.823, 1.201, 6.855], [4.745, 10.681, 4.089], [10.5, 1.275, 4.593], [9.838, 6.8, 5.802], [2.048, 0.833, 1.55], [7.85, 4.076, 3.854], [6.303, 9.603, 1.046], [6.436, 0.672, 8.749], [5.752, 2.887, 5.922], [2.261, 8.738, 4.992], [8.098, 8.299, 8.216], [0.122, 3.328, 2.033], [3.899, 3.378, 3.337], [10.233, 1.816, 9.989], [4.157, 5.342, 0.189]]}}, "run_times": ["r²SCAN response to a field in our DFT code, 4 runs (99 atoms): 26 to 33 s each on one H100."]}